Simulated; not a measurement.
{"property": "binding of a point defect to a dislocation", "host": "BAs", "host_structure": "zinc-blende", "dislocation": "90° Shockley partial", "burgers_vector": "1/6⟨112⟩, 1.95 Å long", "line": "⟨110⟩", "glide_plane": "{111}", "core": "B core", "form": "glide set, with the double-period reconstruction", "defect": "Te in place of As", "series": ["Substitutes for As, and its vacancy, at the 90° Shockley partial (B core; double period) in BAs, by defect", "Te in place of As at the dislocations of BAs, by dislocation"], "definition": "The defect's energy in the perfect crystal less that at its best place found at the core, each over the same cell without it, so that a positive value means attraction. The defect is defined by the atoms added and removed, and may take any shape. The main value has the Fermi level at the middle of each method's own gap, and on each side the charge that HSE06 makes stable there, among those found. The cores' own bands keep their filling.", "cell": "A periodic cell of 576 atoms, 13.5 Å long along the line, has two straight dislocations of opposite sign, joined by a ribbon of intrinsic stacking fault. Each lies 17 Å from the nearest other, and the cell was strained to cancel its mean stress, except along the line. The two cores are chemically unlike, and can carry opposite charges, which shifts each one's electrostatic potential. One dislocation takes the defect.", "method": "Plane-wave PAW DFT in our DFT code, at 0 K, with no vibrations or spin–orbit coupling. Every run has a cutoff of 330 eV (the middle of its fade, and below the program's default for many elements), with our DFT code's larger frozen core for As, and Gaussian smearing of 0.01 eV. r²SCAN relaxed the structures, at its own lattice. The values in HSE06 and a dielectric-dependent r²SCAN hybrid (10.7% exact exchange, which is 1/ε∞ in r²SCAN) are single points on those. Each supercell's energy follows our DFT code's search for lower electronic states, magnetic ones included. The reference is a perfect supercell of 576 atoms with the same length along the line. Forces are under 0.02 eV/Å, at the k-point (¼, ¼, ¼). Charged cells have Kumagai and Oba's correction, with r²SCAN's static permittivity (a mean of 9.4), and the two cells are aligned by the potential at the atoms farthest from the cores. A charge counts only where our own test finds its carriers bound to the defect, and not spread through the cell or along a core. A carrier that only a hybrid's own relaxation would trap is missed.", "search": "At the core the learned potential PET-MAD made 65 relaxations, from unlike sites and from random leaps. At each charge of the main search another learned potential relaxed 45 starts. DFT relaxed 12 structures: the lowest of those and some sites picked for their strain or bonding, and at other charges its own lowest and some with a bond opened. The perfect crystal was searched likewise, with 3 in DFT.", "known_errors": "This kind of calculation missed its small check against measurements. In Si, r²SCAN binds neutral O 44% and neutral B 90% more strongly than measured, and neutral Au 53% more weakly, though measurements average over sites. A weaker check of sites, mostly against images of nitride alloys, passed with 9 of 10: in eight cases in GaN, AlN and diamond (four from one experiment) r²SCAN puts the solute on the observed side of the core, as its size alone would, and in GaN it picks the dislocation that gathers more Al, but not the one that gathers more Mg. Binding energies in other hosts, and the charge levels, are unchecked. In 15 repeats, a cell with 1.8 times the atoms changed r²SCAN's binding by 0.025 eV (3%) on average, and by up to 0.08 eV (20%) for a charged dopant in GaAs. In 5, a longer line changed it by 0.016 eV (1%) on average. In 29 random cases, two searches from different seeds, one twice as wide and neither with exchanges of atoms, gave main values within 0.05 eV in 25. For a vacancy and an interstitial in SiC they differed by 0.6 and 0.7 eV (19 and 66%). In 6 cases the energy at some charge differed by over 0.1 eV, so the other charges and the levels are less sure. On 67 bindings in 14 semiconductors, r²SCAN in VASP differed by 0.024 eV (2%) on average, and at most by 0.18 eV (43%), for Cu in InP. That leaves out five in which VASP ended in another spin state, and those in which it gave no value. In 58 tests of r²SCAN, PBEsol and RPBE on small cells, these settings gave forces within 0.5% of those at 600 eV with the default cores.", "doubts": ["A charged defect's binding here includes the electrostatic potential of a charged line, which depends on the distance to the other core, and in a real crystal on its screening.", "Some of these results are doubtful; see the notes after them."], "charge": {"at_the_core": 1, "in_the_perfect_crystal": 1}, "binding_energy_eV": {"r²SCAN": 1.04, "HSE06": 1.07, "dielectric-dependent r²SCAN hybrid": 1.07}, "agreement": "All find attraction. They span 0.03 eV, or 3% of their mean size.", "by_charge": {"+1": {"r²SCAN at the core": "4 B at 2.18–2.35 Å, 0.0 μB", "r²SCAN in the perfect crystal": "4 B at 2.22 Å, 0.0 μB", "binding_eV": {"r²SCAN": 1.04, "HSE06": 1.07}}, "0": {"r²SCAN at the core": "changes the other dislocation's bonds, probably by passing carriers to it", "r²SCAN in the perfect crystal": "leaves electrons in a band"}, "−1": {"r²SCAN at the core": "changes the other dislocation's bonds, probably by passing carriers to it", "r²SCAN in the perfect crystal": "leaves electrons in a band"}}, "charge_levels": {"about": "Transitions between the charges that count, in eV above the perfect crystal's valence edge, so with no shallow, hydrogen-like ones. HSE06 has only the charges that r²SCAN makes stable, or nearly so, in or near its gap, at the core or in the crystal. The core's are given only within the window in which the clean core stays neutral, as judged by the clean array's bands and by opening a bond to trap two carriers.", "r²SCAN": {"crystal's_gap": 1.4, "in_the_perfect_crystal": "none found", "window": [0.11, 0.54], "at_the_core": "none found", "binding_eV_with_the_Fermi_level_at_the_window's_ends": [1.04, 1.04]}, "HSE06": {"crystal's_gap": 1.84, "in_the_perfect_crystal": "none found", "window": [0.13, 0.98], "at_the_core": "none found", "binding_eV_with_the_Fermi_level_at_the_window's_ends": [1.07, 1.07]}}, "by_place": {"about": "r²SCAN's binding at each unlike place that it relaxed, with the charge +1 there and in the perfect crystal.", "columns": ["x from the core's middle (Å)", "y", "the clean site's volume (% over the crystal's)", "nearest atoms", "binding (eV)"], "rows": [[-0.6, -0.7, 5.0, "4 B at 2.18–2.35 Å", 1.04], [0.6, -0.6, 5.2, "4 B at 2.18–2.37 Å", 1.03], [-1.9, -3.3, 8.6, "4 B at 2.24–2.40 Å", 0.89], [2.0, 4.9, -4.8, "4 B at 2.15–2.21 Å", 0.03], [9.7, 7.6, 0.3, "4 B at 2.22–2.23 Å", 0.02, "between the dislocations"]]}, "structures_in_r²SCAN": {"about": "Of the main states. Atoms are given in Å from the guest, with z along the line, and at the core y normal to {111}. The crystal's nearest neighbours are 2.07 Å apart. A Löwdin charge depends on its basis, and suits only a comparison of the two places.", "clean_core": {"period_ang": 6.77, "in_6.77_ang_of_line": {"rings_of_3_4_5_or_7_atoms": {"5": 4, "7": 8}, "atoms_without_their_four_usual_neighbours": {"B bonded to 3 As and 1 B": 4}}, "shortest_and_longest_bonds_ang": {"B–As": [2.0, 2.22], "B–B": [1.79, 1.79]}, "least_and_greatest_bond_angle_deg": [91, 134]}, "at_the_core": {"ang_from_the_core's_middle": 0.9, "side": "away from the extra half-plane (stretched)", "clean_site's_Voronoi_volume_percent_over_the_crystal's": 5.0, "clean_site's_neighbours": {"B": 4}, "electron's_potential_energy_at_the_clean_site_over_the_far_atoms'_eV": 0.79, "nearest_atoms": "4 B at 2.18–2.35 Å", "ang_off_its_site": 0.04, "host_atoms_that_moved_over_0.3_bonds": 0, "Lowdin_charge_e": 1.03, "moment_added_to_the_cell_muB": 0.0, "charge_correction_eV": 0.09, "atoms": ["Te 0.00 0.00 0.00", "B 1.32 0.91 1.48", "B -2.08 0.73 0.45", "B 0.47 -2.21 0.30", "B -0.16 0.93 -2.15", "B 2.94 0.88 0.70", "As -2.93 0.01 -1.25", "As -1.53 -2.83 0.38", "As 0.48 2.85 -1.49", "B -1.81 0.87 -2.74", "As 1.61 -2.76 -1.37", "As 0.63 2.86 1.91", "As -2.70 0.03 2.25", "B -2.54 -2.08 -1.32", "B -0.36 3.55 0.26", "As 1.16 0.05 -3.41", "As -2.23 2.81 0.38", "As 1.17 0.05 3.45"]}, "in_the_perfect_crystal": {"nearest_atoms": "4 B at 2.22 Å", "ang_off_its_site": 0.0, "host_atoms_that_moved_over_0.3_bonds": 0, "Lowdin_charge_e": 1.11, "moment_added_to_the_cell_muB": 0.0, "charge_correction_eV": 0.09, "atoms": ["Te 0.00 0.00 0.00", "B -1.05 0.74 -1.81", "B -1.05 0.74 1.81", "B 2.10 0.74 0.00", "B 0.00 -2.22 0.00", "As 0.00 0.00 -3.42", "As 0.00 0.00 3.42", "As -0.99 2.80 -1.71", "As 2.97 0.00 -1.71", "As -0.99 2.80 1.71", "As -2.97 0.00 -1.71", "As 2.97 0.00 1.72", "As 0.99 -2.80 -1.71", "As -2.97 0.00 1.71", "As 1.98 2.80 0.00", "As 0.99 -2.80 1.72", "As -1.98 -2.80 0.00"]}}, "notes_on_the_results": {"doubts": ["In r²SCAN the clean cell would itself take up charge at that Fermi level, so the neutral line isn't the true reference there."]}, "run_times": ["r²SCAN relaxation of the host alone in the dipole's cell, with a search for lower electronic states, in our DFT code (576 atoms): 20 s on one H100.", "a search of a defect's sites and shapes, with the learned potential PET-MAD, 2 runs (576 atoms): 314 to 316 s each on 16 vCPUs (AMD EPYC 9755).", "r²SCAN relaxation of the defect in the dipole's cell, with a search for lower electronic states, in our DFT code, 12 runs (576 atoms): 22 to 60 s each on one H100.", "relaxations with a learned potential, and not DFT, 6 runs (576 atoms): 4 to 6 s each on one shared H100.", "HSE06 single point of the defect in the dipole's cell, with a search for lower electronic states, in our DFT code (576 atoms): 38 s on one H100.", "HSE06 single point of the host alone in the dipole's cell, with a search for lower electronic states, in our DFT code (576 atoms): 34 s on one H100.", "r²SCAN relaxation of carriers that the clean core traps, in the dipole's cell, with a search for lower electronic states, in our DFT code, 2 runs (576 atoms): 23 to 40 s each on one H100.", "dielectric-dependent r²SCAN hybrid single point of the defect in the dipole's cell, with a search for lower electronic states, in our DFT code (576 atoms): 46 s on one H100.", "dielectric-dependent r²SCAN hybrid single point of the host alone in the dipole's cell, with a search for lower electronic states, in our DFT code (576 atoms): 42 s on one H100.", "r²SCAN relaxation of the host alone in the perfect supercell, with a search for lower electronic states, in our DFT code (576 atoms): 20 s on one H100.", "r²SCAN relaxation of the defect in the perfect supercell, with a search for lower electronic states, in our DFT code, 3 runs (576 atoms): 25 to 30 s each on one H100.", "HSE06 single point of the defect in the perfect supercell, with a search for lower electronic states, in our DFT code (576 atoms): 50 s on one H100.", "HSE06 single point of the host alone in the perfect supercell, with a search for lower electronic states, in our DFT code (576 atoms): 38 s on one H100.", "dielectric-dependent r²SCAN hybrid single point of the defect in the perfect supercell, with a search for lower electronic states, in our DFT code (576 atoms): 47 s on one H100.", "dielectric-dependent r²SCAN hybrid single point of the host alone in the perfect supercell, with a search for lower electronic states, in our DFT code (576 atoms): 47 s on one H100."]}